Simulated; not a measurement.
{"material": "amorphous Al₅₄Ba₂₅Si₁₆Sr₅ oxynitride with 12% N", "nominal_atomic_percent": {"Al": 22.99, "Ba": 10.64, "N": 6.89, "O": 50.54, "Si": 6.81, "Sr": 2.13}, "how_its_cells_were_made": "The learned potential PET-MAD-S 1.6 cooled 6 melts of about 100 atoms (starting temperature 3500 to 4300 K) at 77 to 94 K/ps, with its pressure corrected to DFT's, to 45% of their starting temperature, and then to 300 K in a few ps. VASP, in r²SCAN+rVV10 without spin, then relaxed each glass's atoms and volume at 0 K. Springs kept the hot anions from pairing. So fast a quench leaves more disorder than a real glass has, and the composition may really crystallise or unmix.", "cell": "Number 3 of 6. One cell's values scatter about the glass's.", "atoms_in_the_cell": {"Al": 23, "Ba": 11, "N": 7, "O": 51, "Si": 7, "Sr": 2}, "structure": {"method": "A learned potential's quench, last relaxed in r²SCAN+rVV10 by our DFT code.", "cubic_cell_side_angstrom": 11.414, "positions_angstrom": {"Al": [[7.39, 3.23, 5.05], [3.02, 1.64, 0.82], [0.61, 3.62, 0.83], [8.5, 0.54, 2.08], [6.44, 6.97, 8.91], [8.16, 9.84, 9.63], [6.92, 3.51, 1.27], [0.93, 7.31, 7.26], [1.99, 4.95, 3.37], [9.05, 8.71, 1.09], [4.5, 3.1, 3.11], [11.36, 8.74, 5.31], [7.62, 1.16, 10.64], [9.48, 1.02, 8.22], [3.8, 2.07, 9.15], [9.26, 0.65, 5.1], [4.0, 7.89, 7.42], [10.5, 10.1, 3.39], [3.02, 10.94, 10.31], [1.07, 2.29, 9.46], [6.83, 6.41, 0.54], [10.6, 7.88, 10.63], [5.08, 9.53, 5.01]], "Ba": [[5.48, 6.31, 3.37], [3.82, 5.14, 11.08], [3.86, 4.23, 6.6], [1.38, 0.97, 3.58], [10.87, 3.84, 6.43], [5.38, 9.5, 0.62], [1.76, 8.35, 1.53], [11.2, 11.33, 0.07], [8.33, 8.43, 6.55], [6.03, 0.11, 7.74], [9.9, 5.92, 3.1]], "N": [[8.85, 10.04, 2.33], [5.78, 2.57, 4.3], [0.7, 3.98, 10.36], [2.27, 8.29, 8.0], [6.51, 8.87, 4.06], [9.87, 1.07, 3.37], [3.08, 9.12, 10.61]], "O": [[0.44, 10.36, 2.32], [7.62, 5.12, 1.46], [4.75, 6.8, 8.54], [6.96, 10.93, 10.32], [0.66, 4.6, 4.42], [4.1, 0.32, 9.16], [2.6, 6.68, 3.43], [8.83, 0.69, 0.38], [3.48, 4.23, 3.97], [9.2, 10.66, 8.43], [3.74, 6.85, 5.9], [9.31, 9.13, 10.76], [10.55, 6.31, 9.91], [6.75, 5.95, 10.28], [8.68, 10.4, 4.86], [6.82, 5.01, 5.13], [6.83, 2.62, 11.18], [5.29, 3.9, 1.79], [2.33, 2.63, 8.24], [3.5, 2.56, 10.81], [3.52, 1.83, 2.49], [1.58, 0.48, 9.81], [7.6, 7.85, 1.08], [8.07, 1.63, 8.99], [3.36, 11.37, 0.57], [10.92, 1.65, 8.95], [5.05, 9.13, 6.73], [7.21, 8.55, 8.92], [9.02, 3.53, 4.21], [10.04, 1.16, 6.54], [1.34, 7.64, 5.47], [8.03, 2.39, 2.17], [8.12, 3.72, 6.73], [5.13, 2.82, 8.28], [1.72, 6.65, 10.25], [3.5, 8.96, 4.32], [7.24, 6.1, 7.58], [6.96, 0.1, 3.13], [10.51, 3.47, 1.9], [10.94, 8.37, 6.98], [5.23, 11.32, 5.07], [0.03, 10.46, 5.04], [5.16, 6.87, 0.96], [10.58, 7.79, 0.99], [1.25, 1.97, 0.98], [0.78, 5.69, 7.98], [1.61, 4.81, 1.66], [0.46, 8.88, 9.93], [10.43, 8.35, 3.92], [7.59, 1.32, 5.38], [9.22, 6.04, 5.83]], "Si": [[0.56, 5.52, 9.66], [9.5, 2.69, 2.9], [7.89, 5.31, 6.33], [7.67, 9.94, 3.61], [6.24, 0.98, 4.41], [2.03, 8.26, 9.68], [2.82, 7.55, 4.77]], "Sr": [[7.15, 3.84, 9.07], [0.42, 10.62, 7.87]]}}, "density": {"method": "The volume that VASP's r²SCAN+rVV10 gave after the learned potential's quench.", "known_error": "It was 4% from the measured density (root mean square) in 45 oxide glasses and dense films.", "g_per_cm3": 3.82}, "thermal_conductivity": {"method": "Calculated by the harmonic theory of Allen and Feldman, in r²SCAN+rVV10 without spin, by our plane-wave PAW DFT code. That relaxed the cell's atoms again at its volume, to 0.003 eV/Å, and found its force constants by perturbation theory, at 500 eV and Γ. They were interpolated to 4×4×4 wavevectors, with the long-ranged forces of the Born charges. A mode's diffusivity sums its couplings to the others by the heat flux, and we gave that sum's delta function a Gaussian's standard deviation of 1.3 meV, which is four spacings of the lower half of the modes. The modes have Bose–Einstein statistics, and the structure is frozen at every temperature. Anharmonicity, the long free paths of sound waves, any electrons' heat and a film's interfaces are left out.", "known_error": "It usually reads low, and it failed its check on films. For about 55 bulk oxide glasses at room temperature, it gave a median 0.8 of the measured value, and 0.65 to 1.1 for eight in ten. About a quarter of those were measured as diffusivities, which we multiplied by our own heat capacities. For 19 oxide and nitride films the median was 0.8 too, but that range was 0.5 to 1.6, and it predicted the changes between one laboratory's films no better than assuming none. In–Zn and In–Ga–Zn oxides read 0.45 to 0.75, and no oxide of Hf or Zr could be checked. Other temperatures are nearly unchecked, and the cold values can be much lower still, as Si₃N₄'s was at 100 K.", "at_300_k_w_per_m_k": 0.716, "along_x_y_and_z_at_300_k_w_per_m_k": [0.667, 0.785, 0.696], "by_temperature_w_per_m_k": {"100 K": 0.357, "150 K": 0.496, "200 K": 0.595, "250 K": 0.665, "300 K": 0.716, "400 K": 0.782, "500 K": 0.82, "600 K": 0.844}}, "dielectric_response": {"method": "Perturbation theory in r²SCAN+rVV10 by our DFT code, on a shifted 2×2×2 mesh, with the ions' part from the harmonic modes at Γ. One soft mode can dominate that part in a cell.", "known_error": "These weren't themselves checked against measurements. In 356 oxide cells both constants were a median 2% above those of a method in VASP, whose static constant erred by about 25% against measured oxides. That one was 1.6 to 1.8 times too high for five of nine films with much La or Zr, and only 0.4 to 0.6 of the four highest measured constants, those of Nb₂O₅, SrTa₂O₆, LaLuO₃ and a bismuth borate.", "electronic_dielectric_constant": 2.96, "static_dielectric_constant": 11.0, "mean_born_charges_e": {"Al": 2.56, "Ba": 2.63, "N": -2.13, "O": -1.92, "Si": 2.88, "Sr": 2.44}}, "run_times": ["r²SCAN+rVV10 relaxation, perturbation theory with a field and Allen–Feldman sums in our DFT code (101 atoms): 467 s on 16 vCPUs (AMD EPYC)."]}